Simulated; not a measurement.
{"formula": "Zn2P2O7", "space_group": "P-1", "property": "effective masses", "method": {"name": "r²SCAN without spin–orbit coupling or phonons, as the bare bands' conductivity masses, averaged over each edge's carriers at 300 K", "program": "The DFT code and BoltzTraP2 26.3.1", "known_error": "In our tests against HSE06 with spin–orbit coupling, r²SCAN's mean masses were 8% off for the electrons of 12 semiconductors and 13% off for the holes of nine, which were mostly too light."}, "notes": ["A carrier's mass is the harmonic mean over directions.", "The distance to the next band is the least at one k-point, among the states within 0.1 eV of the edge.", "Coordinates of k are in the reciprocal axes of the conventional cell.", "The remaining notes are on the crystal's structure and ground state.", "The gap in r²SCAN is typically 20 to 30% too narrow, by our tests."], "values": {"electron_mass_mₑ": 0.44, "electron_masses_by_direction_mₑ": {"at 10° from [110]": 0.41, "at 11° from [101]": 0.44, "at 11° from [1−1−1]": 0.49}, "electron_density_of_states_mass_mₑ": 0.44, "effective_density_of_conduction_states_at_300_K_per_cm3": 7.3e+18, "conduction_bottom_at": "Γ", "distance_to_the_next_conduction_band_eV": 3.12, "hole_mass_mₑ": 1.6, "hole_masses_by_direction_mₑ": {"at 11° from [101]": 0.91, "at 16° from [11−1]": 1.5, "at 15° from [1−1−1]": 6.7}, "hole_density_of_states_mass_mₑ": 2.1, "effective_density_of_valence_states_at_300_K_per_cm3": 7.5e+19, "valence_top_at": "zone-boundary point k = (0.5, 0, 0)", "distance_to_the_next_valence_band_eV": 0.33}, "structure": {"cell": {"a": 4.561, "b": 5.083, "c": 5.598, "alpha": 101.76, "beta": 100.49, "gamma": 100.63}, "sites": [["Zn", "2i", 0.4721, 0.3421, 0.7135], ["P", "2i", 0.0904, 0.7914, 0.7905], ["O", "1a", 0, 0, 0], ["O", "2i", 0.2148, 0.3868, 0.3752], ["O", "2i", 0.2735, 0.617, 0.9221], ["O", "2i", 0.2755, 0.9559, 0.6505]], "relaxed_in": "r²SCAN", "starting_structure": "a calculated one from the Open Quantum Materials Database"}, "ground_state": {"method": "r²SCAN", "program": "dft", "energy_above_hull_meV_per_atom": 8, "magnetic_order": "none"}, "notes_on_the_results": {"notes": ["The remaining notes are on the crystal's structure and ground state.", "The crystal's relaxation began in space group P1 with 11 atoms in the primitive cell, and ended within 0.03 Å of the higher symmetry of space group P-1.", "The crystal lies 8 meV per atom above another structure of this formula, one from the Materials Project in space group Pbcm."]}, "run_times": {"this_property": ["r²SCAN single point with band energies, 5 runs (11 atoms, 80 k-points): from 7 s (bands at 218 k-points) to 13 s (bands at 320 k-points) on 16 vCPUs (AMD EPYC), summing to 53 s.", "BoltzTraP2, band interpolation and Boltzmann transport (11 atoms, 3 bands, 738 irreducible k-points): 11 s on 4 vCPUs (AMD EPYC).", "Together these used 15 vCPU-minutes."]}}